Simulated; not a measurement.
{"formula": "Ca3Pt3Ga8", "space_group": "C2/m", "property": "relaxed structure and formation energy", "method": {"name": "r²SCAN", "program": "dft", "known_error": "On alloys and other crystals with few anions or none in our tests, it missed measured formation enthalpies by 0.05 eV per atom and volumes by 1.5% on average. Its competing phases and elements may have used any of our builds. Put on one zero, their energies agreed within 0.13 meV per atom in nine of ten, but about one magnetic run in fifty ended in another state."}, "notes": ["A learned potential took the relaxation's first steps, and DFT finished it. No distortion of lower symmetry was looked for, except any that an order of spins or orbitals brings, so the crystal may be unstable against one.", "The values with spin–orbit coupling rest on a further run, with no atom moved. All the others leave it out.", "The hull is built from a list of measured and predicted phases of these elements, in the same method. Most of those were relaxed by a learned potential and then loosely by DFT, which in a few left the potential's cell as it was.", "In our tests the cohesive energies of 22 transition metals missed by 0.4 eV per atom on average, and a compound carries its elements' errors in proportion.", "The states at the Fermi level are averaged over about 0.1 eV.", "A label such as Ca1 counts that element's sites, in the structure's order.", "The formation energy is relative to fcc Ca, fcc Pt and α-Ga.", "Our list of phases has no other structure of this formula, so none was compared."], "structure": {"cell": {"a": 15.658, "b": 4.361, "c": 9.091, "beta": 124.13}, "sites": [["Ca", "2a", 0, 0, 0], ["Ca", "4i", 0.2891, 0, 0.2964], ["Pt", "2c", 0, 0, 0.5], ["Pt", "4i", 0.3474, 0, 0.9974], ["Ga", "4i", 0.1383, 0, 0.4246], ["Ga", "4i", 0.148, 0, 0.8582], ["Ga", "4i", 0.3448, 0, 0.7169], ["Ga", "4i", 0.4964, 0, 0.325]], "relaxed_in": "r²SCAN", "before_relaxation": {"source": "a calculated one from the Alexandria database", "space_group": "C2/m", "cell": {"a": 15.776, "b": 4.442, "c": 9.116, "beta": 124.06}, "sites": [["Ca", "2a", 0, 0, 0], ["Ca", "4i", 0.2881, 0, 0.2945], ["Pt", "2c", 0, 0, 0.5], ["Pt", "4i", 0.3479, 0, 0.9987], ["Ga", "4i", 0.1383, 0, 0.4249], ["Ga", "4i", 0.1483, 0, 0.8581], ["Ga", "4i", 0.3462, 0, 0.7183], ["Ga", "4i", 0.4969, 0, 0.3268]]}}, "values": {"formation_energy_eV_per_atom": -0.75, "energy_above_hull_meV_per_atom": 29, "cohesive_energy_eV_per_atom": 4.04, "band_gap_eV": 0.0, "states_at_fermi_level_per_eV_per_atom": 0.32, "unenhanced_sommerfeld_coefficient_mJ_per_K2_per_mol_of_atoms": 0.76, "density_g_per_cm3": 8.16, "volume_Å3_per_atom": 18.35, "magnetic_order": "none", "formation_energy_with_spin_orbit_eV_per_atom": -0.74, "band_gap_with_spin_orbit_eV": 0.0, "states_at_fermi_level_with_spin_orbit_per_eV_per_atom": 0.32, "dimensions_of_bonding": 3, "is_polar": false, "nearest_neighbours_Å": {"Pt–Ga": 2.53, "Ca–Ga": 2.98}, "neighbours": {"Ca1": "8 Ga (6 at 3.20 and 2 at 3.22 Å), 4 Pt at 3.23 Å and 2 Ca at 3.75 Å [4 more Ga at 3.70 Å]", "Ca2": "11 Ga at 2.98 to 3.41 Å, 5 Pt (2 at 3.17, 1 at 3.32 and 2 at 3.50 Å) and 1 Ca at 3.75 Å", "Pt1": "8 Ga (2 at 2.61, 4 at 2.68 and 2 at 2.74 Å) [distorted cube]", "Pt2": "5 Ga (3 at 2.53, 1 at 2.55 and 1 at 2.63 Å) and 5 Ca (2 at 3.17, 2 at 3.23 and 1 at 3.32 Å)", "Ga1": "1 Pt at 2.61 Å, 5 Ga (2 at 2.62, 1 at 2.81 and 2 at 2.87 Å) and 4 Ca (2 at 3.04, 1 at 3.17 and 1 at 3.20 Å)", "Ga2": "4 Pt (2 at 2.53, 1 at 2.63 and 1 at 2.74 Å), 2 Ga at 2.90 Å and 4 Ca (2 at 3.04, 1 at 3.22 and 1 at 3.30 Å)", "Ga3": "1 Pt at 2.53 Å, 4 Ga (2 at 2.62, 1 at 2.72 and 1 at 2.81 Å) and 5 Ca (2 at 2.98, 2 at 3.20 and 1 at 3.41 Å)", "Ga4": "3 Pt (1 at 2.55 and 2 at 2.68 Å), 6 Ga at 2.72 to 3.12 Å and 2 Ca at 3.11 and 3.19 Å"}, "shortest_distances_of_other_pairs_Å": {"Pt–Pt": 3.77}, "lowest_mixture_of_other_formulas": [{"formula": "CaPtGa3", "space_group": "Cmcm", "share_of_atoms": 0.536, "formation_energy_eV_per_atom": -0.751, "structure_is_by_analogy": true}, {"formula": "Ca2Pt3Ga5", "space_group": "Ibam", "share_of_atoms": 0.357, "formation_energy_eV_per_atom": -0.875, "structure_is_by_analogy": true}, {"formula": "CaGa2", "space_group": "P6_3/mmc", "share_of_atoms": 0.107, "formation_energy_eV_per_atom": -0.601, "structure_is_from": "the Materials Project"}], "energy_above_that_mixture_meV_per_atom": 29}, "notes_on_the_results": {"notes": ["The relaxed crystal is itself among the listed phases, one from Alexandria.", "No moments survive from a start with parallel spins."]}, "run_times": {"relaxation_and_ground_state": ["The learned potential PET-MAD, first guess at the structure, which DFT may not use (14 atoms): 12 s on 4 vCPUs (Intel Xeon).", "r²SCAN single point, 2 runs (14 atoms): 31 s (135 k-points, light settings) and 34 s (40 k-points, spin-polarised) on 4 vCPUs (Intel Xeon).", "r²SCAN single point, 2 runs (14 atoms): 10 s (135 k-points, spin-polarised, light settings) and 14 s (400 k-points) on 16 vCPUs (AMD EPYC).", "r²SCAN relaxation, 2 runs (14 atoms): 35 s (400 k-points, 4 steps) and 55 s (144 k-points, 5 steps) on 16 vCPUs (Intel Xeon).", "r²SCAN single point with band energies (14 atoms, 189 k-points, bands at 270 k-points): 26 s on 16 vCPUs (AMD EPYC).", "r²SCAN single point with density of states (14 atoms, 108 k-points, 864-point k-mesh for the density of states): 12 s on 16 vCPUs (AMD EPYC).", "r²SCAN+SOC single point with density of states (14 atoms, 108 k-points, 864-point k-mesh for the density of states): 49 s on 16 vCPUs (AMD EPYC).", "Together these used 59 vCPU-minutes."]}}